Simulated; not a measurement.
{"formula": "Y2Fe2Ga2C", "space_group": "C2/m", "property": "magnetic ground state among collinear orders", "method": {"name": "r²SCAN", "program": "dft", "known_error": "On metals of V to Ni other than oxides and halides in our tests, it told rightly whether a magnet has a net moment or is an antiferromagnet in 82 of 96, made strong magnets' net moments 14% too large on average, and gave moments to 13 of 22 that have no magnetic order. Its competing phases and elements may have used any of our builds. Put on one zero, their energies agreed within 0.13 meV per atom in nine of ten, but about one magnetic run in fifty ended in another state."}, "notes": ["The moments are spins alone, and a site's is that within a sphere whose radius is about 0.4 of its atom's shortest bond.", "r²SCAN puts the magnetic metals Cr, Fe and Co too low in energy beside many of their compounds, so one that has been made can seem unstable, most of all where that element is among its competing phases.", "Plain r²SCAN's moments in the antiferromagnetic metals that we tested were about right where the measured ones are large, but 1 to 2 μB too high where those are about 2 μB or less. Plain r²SCAN also gives moments, small or large, to many metals that have no magnetic order."], "caution": "Some of these results are doubtful; see the notes after them.", "values": {"magnetic_order": "antiferromagnetic", "kind_of_order_is_decided_in_this_method": true, "net_moment_μB_per_formula_unit": 0.0, "site_moments_μB": {"Fe": [2.23, -2.23], "Ga": [0.07, -0.07]}, "list_of_orders": [{"order": "the ground state's order (spins opposed in none of the Fe–Fe pairs at 2.57 Å, all at 3.87 Å and all at 5.98 Å)", "energy_meV_per_magnetic_atom": -103}, {"order": "spins opposed in none of the Fe–Fe pairs at 2.57 Å, all at 3.87 Å and none at 5.98 Å", "energy_meV_per_magnetic_atom": -100}, {"order": "spins opposed in none of the Fe–Fe pairs at 2.57 Å, none at 3.87 Å and all at 5.98 Å", "energy_meV_per_magnetic_atom": -24}, {"order": "spins opposed in half of the Fe–Fe pairs at 2.57 Å, all at 3.87 Å and none at 5.98 Å", "energy_meV_per_magnetic_atom": -5.0}, {"order": "parallel spins", "energy_meV_per_magnetic_atom": 0}, {"order": "spins opposed in all of the Fe–Fe pairs at 2.57 Å, all at 3.87 Å and all at 5.98 Å", "energy_meV_per_magnetic_atom": 24}]}, "structure": {"cell": {"a": 10.877, "b": 3.708, "c": 7.227, "beta": 126.04}, "sites": [["Y", "4i", 0.4369, 0, 0.7208], ["Fe", "4i", 0.1953, 0, 0.0696], ["Ga", "4i", 0.145, 0, 0.6748], ["C", "2a", 0, 0, 0]], "relaxed_in": "r²SCAN", "starting_structure": "a calculated one, made by putting other elements into a structure from the Materials Project or the Crystallography Open Database and relaxing it with the learned potential PET-OMat"}, "ground_state": {"method": "r²SCAN", "program": "dft", "energy_above_hull_meV_per_atom": 21}, "notes_on_the_results": {"notes": ["By their coarse meshes of k-points, the list's energies can be several meV off.", "Spins are parallel out to 3.71 Å, and opposed in all of the Fe–Fe pairs at 3.75 Å and in all at 5.27 Å. The spins form alternating (101) layers, 2.0 Å apart.", "This is the lowest state found from 23 collinear starts. The list's distances and energies, per Fe, are from rougher runs with fewer k-points, on the structure relaxed from parallel spins. With the two compared states relaxed and with the full k-points, this state lies 126 meV per Fe below parallel spins. The list leaves out further states, from +7.9 up."]}}